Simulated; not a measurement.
{"formula": "TlBi2Br7", "space_group": "P-1", "property": "Bader charges", "method": {"name": "r²SCAN+rVV10, with Bader's analysis of the density", "program": "our DFT code", "known_error": "In our tests on over 100 crystals, our DFT code's and VASP's mean charges of an element differed by 0.01 e in the median, and by about 0.3 e at most, in perchlorates, where our DFT code's match a calculation with all the electrons."}, "notes": ["A Bader charge is not an oxidation state: in a salt it's usually smaller, and in an alloy it also counts how the atoms share the space.", "Our own script averages the atoms' charges, and gives any maximum of the density on a bond between two like atoms of a non-metal or metalloid to those atoms.", "The values leave out spin–orbit coupling.", "The remaining notes are on the crystal's structure and ground state.", "Without spin–orbit coupling, the gap in r²SCAN+rVV10 of a compound of Pb, Bi or Po can be far wider than the real one, as it is in PbTe and Bi₂Te₃.", "With spin–orbit coupling a gap in r²SCAN+rVV10 is usually too narrow, so it needn't be nearer the real one than the gap without."], "caution": "The crystal's structure or ground state is in some doubt; see the notes after the results.", "structure": {"cell": {"a": 7.287, "b": 9.055, "c": 11.273, "alpha": 75.43, "beta": 72.51, "gamma": 73.86}, "sites": [["Tl", "2i", 0.0618, 0.1585, 0.1186], ["Bi", "2i", 0.3201, 0.633, 0.1568], ["Bi", "2i", 0.4342, 0.2555, 0.5231], ["Br", "2i", 0.0811, 0.2451, 0.804], ["Br", "2i", 0.1921, 0.346, 0.3545], ["Br", "2i", 0.2552, 0.482, 0.9843], ["Br", "2i", 0.2839, 0.9546, 0.6164], ["Br", "2i", 0.3323, 0.5476, 0.6458], ["Br", "2i", 0.2962, 0.8569, 0.3104], ["Br", "2i", 0.357, 0.8763, 0.9578]], "relaxed_in": "r²SCAN+rVV10", "starting_structure": "a guess, made by putting other elements into another crystal's structure, and relaxing or resizing it with learned potentials"}, "values": {"mean_charges_e": {"Tl": 0.74, "Bi": 1.52, "Br": -0.54}, "mean_basin_volumes_Å3": {"Tl": 32.3, "Bi": 22.6, "Br": 36.6}}, "ground_state": {"method": "r²SCAN+rVV10", "program": "our DFT code", "energy_above_hull_meV_per_atom": 16, "magnetic_order": "none"}, "notes_on_the_results": {"notes": ["The remaining notes are on the crystal's structure and ground state.", "The crystal's relaxation moved far from the starting structure."]}, "run_times": {"this_property": ["Our DFT code, r²SCAN+rVV10 single point with Bader charges (20 atoms, 60 k-points): 54 s on 16 vCPUs (Intel Xeon)."]}}